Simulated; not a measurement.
{"formula": "RbK2SbBr8", "space_group": "P-1", "property": "Mössbauer parameters", "of": {"nucleus": "121Sb"}, "method": {"name": "r²SCAN+rVV10", "program": "dft", "known_error": "In our tests its isomer shifts missed 16 measured ones by 0.5 mm/s on average, and its quadrupole couplings missed 83 measured ones of various elements, three of them Sb's, by 10% in the median."}, "notes": ["The parameters are for atoms at rest. Velocities are for the γ ray of 37.13 keV. The coupling is eQVzz, for the ground level's tabulated quadrupole moment Q of −543 mb (Stone, IAEA, INDC(NDS)-0833, 2021).", "The isomer shift is against InSb, from the density at the nucleus by a straight line that is fitted to the measured shifts of 16 sites. In our tests that line put InSb itself at +0.47 mm/s, and not at zero. How well it ranks similar crystals hasn't been tested.", "Spin–orbit coupling is left out, which can move the gradients at and beside Sb. In our tests it moved some heavy elements' by next to nothing, and Bi's in Bi₂Se₃ by over half.", "Where the asymmetry is near 1, the signs and Vzz's axis say little."], "caution": "The crystal's structure or ground state is in some doubt; see the notes after the results.", "values": {"sites": {"Sb": {"isomer_shift_mm_per_s": 0.19, "quadrupole_coupling_mm_per_s": 2.98, "Vzz_1e21_V_per_m2": 6.8, "asymmetry": 0.99}}}, "structure": {"cell": {"a": 6.269, "b": 7.271, "c": 9.909, "alpha": 86.08, "beta": 83.99, "gamma": 67.07}, "sites": [["Rb", "1a", 0, 0, 0], ["K", "2i", 0.1717, 0.4466, 0.2396], ["Sb", "1b", 0, 0, 0.5], ["Br", "2i", 0.2134, 0.2305, 0.5433], ["Br", "2i", 0.2553, 0.722, 0.6707], ["Br", "2i", 0.3075, 0.3106, 0.9365], ["Br", "2i", 0.2966, 0.8526, 0.2934]], "relaxed_in": "r²SCAN+rVV10", "starting_structure": "a calculated one from the Alexandria database"}, "ground_state": {"method": "r²SCAN+rVV10", "program": "dft", "energy_above_hull_meV_per_atom": 74, "magnetic_order": "none"}, "notes_on_the_results": {"notes": ["At Sb the asymmetry is so near 1 that the quadrupole coupling and Vzz have no sign.", "By Löwdin's projections, Sb's valence shell holds 1.52 s and 2.35 p electrons, of which the p orbital along the axis of Vzz holds 0.81 electrons, and the two across it 0.77 each on average. These counts move charge from anions to cations, so they compare only between sites with like neighbours, and to about 0.03 electron. In our tests an imbalance of under 0.2 electron followed the gradient poorly. In a few test crystals an s electron was worth about −19 mm/s of shift, and a p electron +1.", "The remaining notes are on the crystal's structure and ground state.", "At its size, the gap in r²SCAN+rVV10 is typically 20 to 40% too narrow, by our tests, and can be under half the real one."]}, "run_times": {"this_property": ["r²SCAN+rVV10 single point with electric field gradients (12 atoms, 105 k-points): 11 s on 16 vCPUs (AMD EPYC).", "r²SCAN+rVV10 single point (12 atoms, 105 k-points): 15 s on 16 vCPUs (AMD EPYC).", "Together these used 6.9 vCPU-minutes."]}}